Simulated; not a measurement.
{"formula": "ZnCo4Se8", "space_group": "F-43m", "property": "relaxed structure and formation energy", "method": {"name": "r²SCAN", "program": "dft", "known_error": "On compounds other than oxides and halides in our tests, it missed measured formation enthalpies by 0.06 eV per atom and volumes by 1.6% on average. Its competing phases and elements may have used any of our builds. Put on one zero, their energies agreed within 0.13 meV per atom in nine of ten, but about one magnetic run in fifty ended in another state."}, "notes": ["The hull is built from a list of measured and predicted phases of these elements, in the same method. Most of those were relaxed by a learned potential and then loosely by DFT, which in a few left the potential's cell as it was.", "In our tests the cohesive energies of 22 transition metals missed by 0.4 eV per atom on average, and a compound carries its elements' errors in proportion.", "The states at the Fermi level are averaged over about 0.1 eV.", "A label such as Se1 counts that element's sites, in the structure's order.", "Our list of phases has no other structure of this formula, so none was compared."], "structure": {"cell": {"a": 9.989}, "sites": [["Zn", "4a", 0, 0, 0], ["Co", "16e", 0.3779, 0.3779, 0.3779], ["Se", "16e", 0.1386, 0.1386, 0.1386], ["Se", "16e", 0.6131, 0.6131, 0.6131]], "relaxed_in": "r²SCAN", "before_relaxation": {"source": "a guess, made by putting other elements into a known structure and scaling its cell", "space_group": "F-43m", "cell": {"a": 10.107}, "sites": [["Zn", "4a", 0, 0, 0], ["Co", "16e", 0.3834, 0.3834, 0.3834], ["Se", "16e", 0.1362, 0.1362, 0.1362], ["Se", "16e", 0.6227, 0.6227, 0.6227]]}}, "values": {"formation_energy_eV_per_atom": -0.367, "energy_above_hull_meV_per_atom": 49, "cohesive_energy_eV_per_atom": 3.49, "band_gap_eV": 0.0, "states_at_fermi_level_per_eV_per_atom": 0.69, "unenhanced_sommerfeld_coefficient_mJ_per_K2_per_mol_of_atoms": 1.63, "density_g_per_cm3": 6.22, "volume_Å3_per_atom": 19.17, "magnetic_order": "none", "dimensions_of_bonding": 3, "is_polar": false, "nearest_neighbours_Å": {"Co–Se": 2.35, "Zn–Se": 2.4}, "neighbours": {"Zn": "4 Se at 2.40 Å [ZnSe₄ tetrahedron]", "Co": "6 Se (3 at 2.35 and 3 at 2.40 Å) [CoSe₆ octahedron, angles 82 to 96°]", "Se1": "1 Zn at 2.40 Å and 3 Co at 2.40 Å", "Se2": "3 Co at 2.35 Å"}, "shortest_distances_of_other_pairs_Å": {"Co–Co": 3.45}, "lowest_mixture_of_other_formulas": [{"formula": "CoSe2", "space_group": "Pnnm", "share_of_atoms": 0.577, "formation_energy_eV_per_atom": -0.335, "structure_is_from": "the Materials Project"}, {"formula": "Co3Se4", "space_group": "Fd-3m", "share_of_atoms": 0.269, "formation_energy_eV_per_atom": -0.339, "structure_is_from": "the Materials Project"}, {"formula": "ZnSe", "space_group": "F-43m", "share_of_atoms": 0.154, "formation_energy_eV_per_atom": -0.851, "structure_is_from": "the Materials Project"}], "energy_above_that_mixture_meV_per_atom": 49}, "notes_on_the_results": {"notes": ["DFT reaches this structure both by itself and after a learned potential has taken the relaxation's first steps. No distortion of lower symmetry was looked for, except any that an order of spins or orbitals brings, so the crystal may be unstable against one.", "Through its 4 Se, Zn shares corners with 12 Co. Through its 6 Se, Co shares edges with 6 Co, and corners with 3 Zn.", "The formation energy is relative to hcp Zn, ferromagnetic fcc Co (lower in r²SCAN than its usual form) and trigonal Se.", "No lower state came from starting with parallel or opposed spins."]}, "run_times": {"relaxation_and_ground_state": ["The learned potential PET-OMat, first guess at the structure, which DFT may not use (13 atoms): 12 s on 4 vCPUs (AMD EPYC).", "r²SCAN single point, 8 runs (13 atoms): from 11 s (6×6×6 k-mesh, light settings) to 25 s (6×6×6 k-mesh, spin-polarised, light settings) on 4 vCPUs (AMD EPYC), summing to 2.5 min.", "r²SCAN single point, 8 runs (spin-polarised, light settings): from 18 s (13 atoms, 6×6×6 k-mesh) to 37 s (26 atoms, 108 k-points) on 16 vCPUs (AMD EPYC), summing to 3.6 min.", "r²SCAN relaxation (13 atoms, 6×6×6 k-mesh, 6 steps): 12 s on 16 vCPUs (AMD EPYC).", "r²SCAN relaxation, 2 runs (13 atoms, 4×4×4 k-mesh, spin-polarised, 5 steps): 29 to 33 s each on 4 vCPUs (AMD EPYC).", "r²SCAN single point with band energies (13 atoms, 6×6×6 k-mesh, bands at 45 k-points): 28 s on 4 vCPUs (AMD EPYC).", "Together these used 78 vCPU-minutes."]}}